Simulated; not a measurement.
{"material": "amorphous SiO₂/largely crystalline HfO₂ with an oxide layer of 75% C and 25% La", "family": "dipole layers between amorphous silica and largely crystalline hafnia", "design": {"dopant": "La", "codopant": "C", "share": 75}, "added_cations_1e14_per_cm2": {"C": 5.44, "La": 1.81}, "method": "Learned potentials made this structure. NEP89 quenched the two films, and PET-MAD relaxed them, and then, with every mass set to 25 u, melted the middle of the stack at 5000 K, held it at 3200 K for 4.5 ps, cooled it to 1400 K in 9 ps and then to 100 K, and relaxed it. r²SCAN at 500 eV (PAW, Γ point, dipole correction) then relaxed it for up to 12 steps, towards 0.12 eV/Å. Atoms tagged 0 stayed where the potentials put them, and those tagged 2 moved as one body. The undoped stacks' and crystalline oxides' values were calculated beforehand in the DFT code, with the same PAW files. A threshold shift is the vacuum step of a blank, which is the same stack with a layer of HfO₂, less this stack's. In trials with C alone, no chain of bonds joined the silica to the hafnia in 12 of 16 cells. The shift of such a cell is that of two separate faces with the oxide between them, and not of a bonded gate stack. About half of the carbon was free CO₂.", "check_against_measurements": "This method missed its check: for six elements, differences between mean shifts were 0.32 V off, where 0.25 was allowed and predicting no change gives 0.44. That supports a large change's direction, and not its size. The other quantities are unchecked.", "limits": "There is no silicon channel, gate metal or fixed charge, and the layer was put at the interface by hand. The potentials have no explicit long-range electrostatics. PET-MAD's energies favour large dipoles more than r²SCAN's do, so it probably exaggerates differences between layers. The slab's free faces can set its gap. The melt's height is fixed by an assumed volume for each oxide, which the added thickness mostly repeats.", "note": "This is one small glass. Its step scatters from glass to glass by 0.6 to 1.2 V, depending on the layer, so only the mean of many is a prediction. A state's shares are as the DFT code divides it among the atoms, and another division would give other shares.", "zero_of_the_shifts": "The blank only adds HfO₂ to HfO₂, which should shift nothing, yet its vacuum step lies 0.26 ± 0.05 V from that of the stack with no layer, for an unknown cause. So the zero of these shifts is unsure by about that much, and those from the blank were mostly more negative than the measured ones.", "r2SCAN": {"vacuum_step_hafnia_less_silica_eV": -2.779, "slab_gap_eV": 3.165, "highest_filled_state_shares": {"Si": 0.03, "O": 0.94, "Hf": 0.0, "C": 0.0, "La": 0.03}, "lowest_empty_state_shares": {"Si": 0.0, "O": 0.39, "Hf": 0.57, "C": 0.0, "La": 0.03}, "threshold_shift_V": 1.928, "largest_force_left_eV_per_angstrom": 0.751, "dopants": {"C": {"effective_coordination_number": 2.3, "oxygen_bond_angstrom": 1.204, "share_of_its_oxygens_on_Si": 0.0, "share_of_its_oxygens_on_Hf": 0.43}, "La": {"effective_coordination_number": 4.06, "oxygen_bond_angstrom": 2.31, "share_of_its_oxygens_on_Si": 0.33, "share_of_its_oxygens_on_Hf": 0.56}}, "Si_O_Si_bridges": 46, "oxygens_on_one_Si": 4, "O_O_bonds": 0}, "structure_from_the_learned_potentials": {"cell_angstrom": [10.5, 10.5, 30.0], "elements": "Si O Si O O O O O O Si O O O O Si Si O Si O Si O O O O Si O Si Si O O Si O O Si Si Si O O O Si O Si O O O Si Si Si Si O O O O O O O O O O O Si Si O O Si O O Si O O O O O O O Hf Hf O O Hf O O O Hf O O Hf O Hf O O Hf O Hf O O Hf Hf O O Hf O O Hf O O O O Hf Hf Hf O O O O O Hf O Hf O O O O O O O O Hf Hf O O O Hf Hf Hf O O O O O O Hf Hf O O O C O C O O C O C O O O O C O O O La O O C La", "tags": "00010100001101010001111001111001111101100101001000011001000111011110001111212111112121212121211111221211212122221112212222211211122122121222122211111111111111111111111", "positions_angstrom": [[9.522, 5.212, 6.365], [1.116, 10.161, 7.575], [8.882, 2.516, 6.358], [1.323, 9.996, 11.581], [2.77, 6.05, 5.532], [8.294, 3.154, 12.282], [8.828, 3.955, 5.581], [6.67, 3.954, 8.931], [2.35, 8.626, 5.65], [1.227, 9.735, 5.986], [10.495, 7.842, 12.385], [8.932, 5.696, 12.407], [7.623, 1.512, 6.091], [4.482, 8.354, 9.97], [9.323, 7.994, 6.304], [3.405, 4.418, 9.115], [2.025, 3.406, 5.27], [4.542, 7.228, 8.815], [2.175, 1.933, 7.32], [2.55, 0.505, 11.233], [8.522, 1.47, 10.24], [0.186, 1.312, 9.049], [2.261, 2.011, 11.758], [5.944, 7.46, 7.997], [6.15, 8.318, 6.617], [3.872, 10.257, 11.778], [9.054, 7.257, 11.936], [9.981, 8.083, 9.386], [2.734, 0.615, 9.605], [8.635, 5.38, 7.732], [1.447, 2.0, 5.863], [6.302, 9.687, 11.407], [6.227, 2.173, 10.934], [7.2, 9.65, 12.76], [9.31, 4.271, 11.677], [1.922, 3.626, 11.614], [1.71, 0.561, 5.142], [4.303, 3.116, 9.43], [5.055, 7.834, 12.548], [3.375, 7.465, 6.101], [9.518, 6.581, 5.522], [7.703, 1.812, 11.569], [7.717, 8.217, 6.197], [4.276, 5.761, 9.464], [3.365, 7.484, 7.726], [2.111, 4.739, 6.246], [1.259, 8.36, 11.491], [8.258, 4.146, 8.708], [6.875, 0.624, 7.257], [3.033, 4.495, 7.542], [9.944, 7.774, 7.81], [4.931, 0.374, 17.489], [0.34, 3.86, 11.961], [5.924, 9.937, 6.709], [8.842, 2.826, 7.956], [9.613, 9.584, 9.831], [4.935, 7.755, 5.645], [0.576, 4.932, 6.744], [10.242, 9.147, 5.616], [0.989, 7.867, 9.951], [9.251, 0.508, 9.2], [5.825, 2.639, 9.416], [5.98, 1.523, 8.249], [8.953, 7.208, 10.307], [4.839, 8.967, 11.435], [9.039, 4.367, 10.09], [8.04, 8.251, 12.696], [1.67, 0.915, 8.473], [10.326, 1.927, 5.986], [8.086, 10.448, 8.102], [2.117, 4.178, 10.069], [2.525, 7.659, 12.099], [7.658, 9.161, 20.268], [10.273, 1.294, 19.174], [1.436, 4.689, 24.853], [8.561, 0.012, 19.186], [8.442, 6.134, 23.323], [6.454, 1.85, 15.971], [4.748, 6.322, 20.949], [10.4, 7.676, 20.767], [1.447, 3.579, 20.583], [1.524, 7.316, 14.979], [6.685, 2.298, 22.847], [5.631, 2.313, 17.637], [1.43, 2.246, 24.79], [7.987, 5.318, 15.705], [3.185, 3.541, 24.429], [4.855, 3.655, 20.603], [6.686, 3.548, 24.433], [3.147, 1.181, 19.367], [4.94, 9.94, 24.85], [1.42, 10.36, 19.614], [10.183, 7.541, 22.832], [4.74, 10.311, 19.53], [8.412, 1.185, 21.133], [1.401, 1.098, 21.242], [6.456, 10.307, 16.119], [6.754, 2.519, 20.704], [6.69, 10.268, 23.036], [8.442, 9.946, 24.847], [3.141, 2.574, 20.795], [3.19, 5.012, 23.038], [1.482, 8.98, 21.101], [6.539, 7.638, 20.665], [10.186, 10.267, 23.026], [2.637, 6.141, 19.104], [3.184, 2.291, 22.842], [6.735, 6.183, 19.252], [4.94, 0.883, 23.327], [10.189, 8.795, 24.416], [1.437, 0.88, 23.315], [10.178, 2.295, 22.836], [0.393, 6.592, 19.039], [1.653, 0.192, 17.178], [8.59, 6.619, 21.027], [8.438, 2.253, 24.799], [4.94, 6.131, 23.326], [6.603, 1.164, 19.201], [3.191, 8.794, 24.42], [6.7, 7.546, 22.841], [3.193, 7.54, 22.837], [3.191, 10.264, 23.029], [4.934, 4.692, 24.858], [1.447, 6.48, 21.311], [4.822, 6.644, 17.573], [1.439, 7.498, 24.785], [3.037, 9.128, 19.163], [10.284, 2.503, 20.783], [4.98, 5.105, 19.083], [8.449, 7.502, 24.798], [6.688, 5.019, 23.044], [4.277, 3.725, 17.813], [8.437, 0.887, 23.321], [1.438, 6.126, 23.319], [3.106, 7.67, 20.699], [4.932, 2.249, 24.803], [6.695, 3.691, 18.798], [4.944, 7.499, 24.796], [8.439, 4.696, 24.854], [10.188, 5.013, 23.033], [4.998, 1.148, 21.195], [6.694, 8.796, 24.426], [10.185, 3.542, 24.425], [1.44, 9.94, 24.84], [7.999, 10.16, 17.315], [5.641, 8.444, 18.625], [1.435, 5.785, 18.697], [7.939, 0.612, 12.622], [2.355, 10.357, 16.313], [3.004, 2.33, 15.057], [6.442, 5.505, 13.989], [0.762, 8.198, 14.978], [3.004, 9.988, 15.435], [3.57, 3.331, 15.061], [4.865, 8.875, 20.99], [8.62, 3.674, 20.58], [1.177, 4.811, 18.002], [5.512, 8.378, 16.402], [7.222, 5.41, 14.834], [4.174, 4.323, 15.116], [6.586, 9.737, 14.253], [0.038, 9.089, 15.059], [3.679, 6.398, 13.44], [2.847, 4.463, 12.612], [10.176, 9.222, 19.356], [5.319, 7.814, 17.523], [8.669, 5.177, 18.923]]}, "structure_after_r2SCAN": {"cell_angstrom": [10.5, 10.5, 30.0], "elements": "Si O Si O O O O O O Si O O O O Si Si O Si O Si O O O O Si O Si Si O O Si O O Si Si Si O O O Si O Si O O O Si Si Si Si O O O O O O O O O O O Si Si O O Si O O Si O O O O O O O Hf Hf O O Hf O O O Hf O O Hf O Hf O O Hf O Hf O O Hf Hf O O Hf O O Hf O O O O Hf Hf Hf O O O O O Hf O Hf O O O O O O O O Hf Hf O O O Hf Hf Hf O O O O O O Hf Hf O O O C O C O O C O C O O O O C O O O La O O C La", "tags": "00010100001101010001111001111001111101100101001000011001000111011110001111212111112121212121211111221211212122221112212222211211122122121222122211111111111111111111111", "positions_angstrom": [[9.522, 5.212, 6.365], [1.116, 10.161, 7.575], [8.882, 2.516, 6.358], [1.316, 9.926, 11.604], [2.77, 6.05, 5.532], [8.298, 3.098, 12.306], [8.828, 3.955, 5.581], [6.67, 3.954, 8.931], [2.35, 8.626, 5.65], [1.227, 9.735, 5.986], [10.432, 7.812, 12.428], [8.912, 5.651, 12.421], [7.623, 1.512, 6.091], [4.382, 8.376, 9.925], [9.323, 7.994, 6.304], [3.395, 4.416, 9.109], [2.025, 3.406, 5.27], [4.542, 7.228, 8.815], [2.175, 1.933, 7.32], [2.52, 0.442, 11.22], [8.536, 1.404, 10.288], [0.186, 1.303, 9.063], [2.19, 1.949, 11.709], [5.944, 7.46, 7.997], [6.15, 8.318, 6.617], [3.85, 10.214, 11.794], [9.017, 7.214, 11.932], [9.988, 8.047, 9.394], [2.727, 0.557, 9.6], [8.635, 5.38, 7.732], [1.447, 2.0, 5.863], [6.276, 9.645, 11.283], [6.227, 2.167, 10.92], [7.115, 9.581, 12.666], [9.294, 4.228, 11.683], [1.896, 3.564, 11.566], [1.71, 0.561, 5.142], [4.298, 3.12, 9.436], [5.051, 7.749, 12.419], [3.375, 7.465, 6.101], [9.518, 6.581, 5.522], [7.677, 1.77, 11.578], [7.717, 8.217, 6.197], [4.271, 5.76, 9.472], [3.365, 7.484, 7.726], [2.111, 4.739, 6.246], [1.223, 8.293, 11.559], [8.258, 4.146, 8.708], [6.875, 0.624, 7.257], [3.033, 4.495, 7.542], [9.944, 7.774, 7.81], [4.124, -0.19, 17.201], [0.329, 3.831, 11.96], [5.924, 9.937, 6.709], [8.842, 2.826, 7.956], [9.631, 9.552, 9.825], [4.935, 7.755, 5.645], [0.576, 4.932, 6.744], [10.242, 9.147, 5.616], [0.972, 7.792, 10.014], [9.258, 0.479, 9.205], [5.82, 2.643, 9.406], [5.98, 1.523, 8.249], [8.939, 7.177, 10.305], [4.808, 8.941, 11.374], [9.021, 4.336, 10.104], [7.978, 8.208, 12.656], [1.67, 0.915, 8.473], [10.326, 1.927, 5.986], [8.086, 10.448, 8.102], [2.09, 4.156, 10.041], [2.449, 7.579, 12.239], [6.984, 8.522, 20.065], [9.467, 0.738, 18.915], [0.609, 4.129, 24.573], [7.772, -0.536, 18.979], [7.614, 5.574, 23.043], [5.748, 1.372, 15.846], [3.924, 5.751, 20.636], [9.524, 7.138, 20.491], [0.647, 3.012, 20.318], [1.299, 5.766, 14.78], [5.858, 1.738, 22.567], [4.739, 1.757, 17.399], [0.603, 1.686, 24.51], [7.746, 4.681, 15.784], [2.358, 2.982, 24.149], [4.035, 3.086, 20.32], [5.859, 2.988, 24.153], [2.324, 0.621, 19.048], [4.112, 9.38, 24.569], [0.608, 9.786, 19.325], [9.356, 6.981, 22.552], [3.913, 9.741, 19.228], [7.59, 0.614, 20.875], [0.6, 0.531, 20.964], [5.789, 9.824, 15.911], [5.944, 1.964, 20.419], [5.862, 9.708, 22.756], [7.615, 9.386, 24.567], [2.334, 1.991, 20.507], [2.362, 4.452, 22.757], [0.67, 8.41, 20.815], [5.751, 7.071, 20.378], [9.359, 9.708, 22.746], [1.726, 5.6, 18.78], [2.357, 1.731, 22.562], [5.958, 5.648, 18.93], [4.112, 0.323, 23.047], [9.362, 8.235, 24.135], [0.61, 0.32, 23.035], [9.351, 1.735, 22.556], [-0.491, 6.109, 18.755], [0.617, -0.632, 16.918], [7.762, 6.0, 20.795], [7.61, 1.693, 24.519], [4.112, 5.571, 23.046], [5.776, 0.586, 18.954], [2.364, 8.234, 24.14], [5.872, 6.986, 22.561], [2.366, 6.98, 22.557], [2.364, 9.704, 22.749], [4.106, 4.132, 24.577], [0.593, 5.927, 21.027], [4.012, 6.187, 17.326], [0.612, 6.938, 24.505], [2.229, 8.545, 18.878], [9.495, 1.95, 20.507], [4.208, 4.558, 18.804], [7.622, 6.942, 24.518], [5.861, 4.459, 22.764], [3.436, 3.241, 17.548], [7.61, 0.327, 23.041], [0.611, 5.566, 23.039], [2.261, 7.092, 20.403], [4.105, 1.689, 24.523], [5.848, 3.128, 18.544], [4.117, 6.939, 24.516], [7.612, 4.137, 24.574], [9.361, 4.453, 22.753], [4.14, 0.576, 20.916], [5.867, 8.236, 24.145], [9.358, 2.982, 24.145], [0.613, 9.38, 24.56], [7.281, 9.611, 17.109], [4.942, 7.964, 18.315], [0.515, 5.252, 18.443], [7.813, 0.566, 12.656], [1.296, 9.413, 16.079], [2.749, 2.186, 14.669], [6.458, 5.209, 13.914], [0.328, 6.346, 15.06], [1.931, 8.958, 15.232], [3.465, 3.089, 14.73], [4.067, 8.295, 20.681], [7.817, 3.069, 20.249], [0.171, 4.238, 17.83], [4.849, 7.826, 16.089], [7.109, 4.939, 14.832], [4.232, 3.96, 14.899], [6.321, 9.554, 14.082], [-0.629, 6.917, 15.392], [3.745, 6.266, 13.363], [2.871, 4.348, 12.558], [9.379, 8.684, 19.1], [4.591, 7.312, 17.234], [7.9, 4.605, 18.589]]}, "run_times": ["melt and quench of 2 cells with the learned potential PET-MAD, 64 runs (167 atoms): 2,798 to 6,594 s each on 4 vCPUs (AMD EPYC, Intel Xeon).", "r²SCAN relaxation, 121 runs (167 atoms): 194 to 1,022 s each on 16 vCPUs (AMD EPYC, Intel Xeon).", "HSE06 single point, 4 runs (167 atoms): 457 to 934 s each on 16 vCPUs (AMD EPYC, Intel Xeon)."]}